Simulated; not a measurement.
{"formula": "Mg14ZnCoO16", "space_group": "Pmmm", "property": "Bader charges", "method": {"name": "r²SCAN+U (U = 2.3 eV on Co), with Bader's analysis of the density", "program": "our DFT code", "known_error": "In our tests on over 100 crystals, our DFT code's and VASP's mean charges of an element differed by 0.01 e in the median, and by about 0.3 e at most, in perchlorates, where our DFT code's match a calculation with all the electrons."}, "notes": ["Sites are numbered by element in the order of the structure's list, and are given only where an element's atoms differ by 0.05 e or more.", "A Bader charge is not an oxidation state: in a salt it's usually smaller, and in an alloy it also counts how the atoms share the space.", "Our own script averages the atoms' charges, and gives any maximum of the density on a bond between two like atoms of a non-metal or metalloid to those atoms.", "The remaining notes are on the crystal's structure and ground state.", "In our tests on oxides, the gap in r²SCAN with a U missed measured ones by 0.5 eV on average, and was about as often too wide as too narrow.", "r²SCAN+U can choose the wrong magnetic order, or give one to a crystal that really has none."], "values": {"mean_charges_e": {"Mg": 1.74, "Zn": 1.3, "Co": 1.32, "O": -1.69}, "charges_of_unlike_sites_e": {"O1": -1.74, "O2": -1.6, "O3": -1.74, "O4": -1.61, "O5": -1.74, "O6": -1.6, "O7": -1.67, "O8": -1.68, "O9": -1.74}, "mean_basin_volumes_Å3": {"Mg": 4.5, "Zn": 8.4, "Co": 8.8, "O": 13.7}}, "structure": {"cell": {"a": 4.212, "b": 8.425, "c": 8.428}, "sites": [["Mg", "1a", 0, 0, 0], ["Mg", "1e", 0, 0.5, 0], ["Mg", "2o", 0.5, 0.25, 0], ["Mg", "2p", 0.5, 0.25, 0.5], ["Mg", "2s", 0.5, 0, 0.2502], ["Mg", "2t", 0.5, 0.5, 0.2503], ["Mg", "4u", 0, 0.2501, 0.2502], ["Zn", "1c", 0, 0, 0.5], ["Co", "1g", 0, 0.5, 0.5], ["O", "1b", 0.5, 0, 0], ["O", "1d", 0.5, 0, 0.5], ["O", "1f", 0.5, 0.5, 0], ["O", "1h", 0.5, 0.5, 0.5], ["O", "2m", 0, 0.25, 0], ["O", "2n", 0, 0.2499, 0.5], ["O", "2q", 0, 0, 0.2467], ["O", "2r", 0, 0.5, 0.2467], ["O", "4v", 0.5, 0.25, 0.2508]], "relaxed_in": "r²SCAN+U (U = 2.3 eV on Co)", "starting_structure": "a calculated one from the Materials Project"}, "ground_state": {"method": "r²SCAN+U", "program": "our DFT code", "energy_above_hull_meV_per_atom": 6, "magnetic_order": "antiferromagnetic"}, "run_times": {"this_property": ["Our DFT code, r²SCAN+U single point with Bader charges (64 atoms, 72 k-points, spin-polarised): 2.8 min on 16 vCPUs (AMD EPYC)."]}}